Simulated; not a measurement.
{"formula": "BaAu2F12", "space_group": "P-4m2", "property": "band gap under pressure", "method": {"name": "r²SCAN+rVV10, from cells of slightly less and more volume with the shape and atoms relaxed, at 0 K", "program": "dft", "known_error": "In our tests of r²SCAN on nine mostly stiff crystals without moments, the gap's dE/d ln V was on average 1.0 eV from the measured one and its dE/dP 7 meV per GPa, though a soft crystal's error per GPa can be many times that."}, "notes": ["Its molecules, chains or layers are only weakly bound to one another, so the modulus, and any slope per GPa, is rough.", "The slopes leave out spin–orbit coupling, which can change them.", "The remaining notes are on the crystal's structure and ground state.", "In our tests on compounds of Rh, Ir, Pd, Pt or Au with oxygen or a halogen, the gap in r²SCAN+rVV10 was typically 30 to 50% narrower than HSE06's, which may itself be too wide."], "caution": "Some of these results are doubtful; see the notes after them.", "values": {"gap_slope_with_pressure_meV_per_GPa": -118, "gap_slope_with_log_volume_eV": 2.18, "least_direct_gap_slope_with_log_volume_eV": 2.05, "hydrostatic_bulk_modulus_GPa": 18.4}, "structure": {"cell": {"a": 6.223, "c": 6.505}, "sites": [["Ba", "1a", 0, 0, 0], ["Au", "2g", 0, 0.5, 0.2818], ["F", "2g", 0, 0.5, 0.5722], ["F", "2g", 0, 0.5, 0.9858], ["F", "8l", 0.2075, 0.2735, 0.2735]], "relaxed_in": "r²SCAN+rVV10", "starting_structure": "a guess, made by putting other elements into another crystal's structure, and relaxing or resizing it with learned potentials"}, "ground_state": {"method": "r²SCAN+rVV10", "program": "dft", "energy_above_hull_meV_per_atom": 20, "band_gap_eV": 2.38, "band_gap_with_spin_orbit_eV": 2.3, "magnetic_order": "none"}, "notes_on_the_results": {"notes": ["With 2% less and more volume (steps of 0.02 in ln V), and the shape and atoms relaxed, the pressure changes by +0.41 and −0.33 GPa, which is a bulk modulus of 18.4 GPa. Each 1% of volume changes a by 0.33% and c by 0.33%.", "The r²SCAN+rVV10 gap changes by −44 meV when squeezed and by +43 meV when stretched, so dE/d ln V is 2.18 eV and dE/dP is −118.3 meV per GPa.", "The least direct gap changes by −44 meV when squeezed and by +38 meV when stretched, so its dE/d ln V is 2.05 eV and its dE/dP is −111.1 meV per GPa.", "In this method a strain lowers the structure's energy, so it is mechanically unstable, and these results are for it with its symmetry kept.", "The remaining notes are on the crystal's structure and ground state.", "The crystal lies 20 meV per atom above another structure of this formula, one built by analogy with a form of BaSb₂F₁₂, in space group P1."]}, "run_times": {"this_property": ["r²SCAN+rVV10 relaxation in a fixed cell, 7 runs (15 atoms, 150 k-points): from 9 s (1 step) to 18 s (4 steps) on 16 vCPUs (AMD EPYC), summing to 89 s.", "r²SCAN+rVV10 single point with band energies, 3 runs (15 atoms, 36 k-points, bands at 52 k-points): 9 to 11 s each on 16 vCPUs (AMD EPYC), summing to 30 s.", "Together these used 32 vCPU-minutes."]}}